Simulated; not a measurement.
{"formula": "YNiRhSn", "space_group": "F-43m", "property": "relaxed structure and formation energy", "method": {"name": "r²SCAN", "program": "dft", "known_error": "On magnetic metals in our tests, it missed measured formation enthalpies by 0.08 eV per atom and volumes by 2% on average. Its competing phases and elements may have used any of our builds. Put on one zero, their energies agreed within 0.13 meV per atom in nine of ten, but about one magnetic run in fifty ended in another state."}, "notes": ["A learned potential took the relaxation's first steps, and DFT finished it. No distortion of lower symmetry was looked for, except any that an order of spins or orbitals brings, so the crystal may be unstable against one.", "The values with spin–orbit coupling rest on a further run, with no atom moved and the spins started along c. All the others leave it out.", "The hull is built from a list of measured and predicted phases of these elements, in the same method. Most of those were relaxed by a learned potential and then loosely by DFT, which in a few left the potential's cell as it was.", "In our tests the cohesive energies of 22 transition metals missed by 0.4 eV per atom on average, and a compound carries its elements' errors in proportion.", "The states at the Fermi level are averaged over about 0.1 eV.", "The formation energy is relative to hcp Y (ferromagnetic in r²SCAN, unlike the real metal; the moments lower that metal by about 40 meV per Y atom), ferromagnetic fcc Ni, fcc Rh and grey Sn.", "Our list of phases has no other structure of this formula, so none was compared.", "r²SCAN puts grey tin, the reference for Sn, about 0.1 eV per atom too far below white tin, the metal (against the real difference in Mehl et al., arXiv:2010.07168). So a metal's formation energy can be about 0.1 eV too high for each Sn atom, as our fit to measured intermetallics also finds, with a wide scatter. That changes its energy above the hull only where elemental Sn is a competing phase."], "caution": "Some of these results are doubtful; see the notes after them.", "values": {"formation_energy_eV_per_atom": -0.591, "energy_above_hull_meV_per_atom": 131, "cohesive_energy_eV_per_atom": 4.96, "band_gap_eV": 0.0, "states_at_fermi_level_per_eV_per_atom": 0.51, "unenhanced_sommerfeld_coefficient_mJ_per_K2_per_mol_of_atoms": 1.21, "density_g_per_cm3": 8.76, "volume_Å3_per_atom": 17.5, "magnetic_order": "antiferromagnetic", "kind_of_order_is_decided_in_this_method": true, "net_moment_μB_per_formula_unit": 0.0, "formation_energy_with_spin_orbit_eV_per_atom": -0.589, "band_gap_with_spin_orbit_eV": 0.0, "states_at_fermi_level_with_spin_orbit_per_eV_per_atom": 0.52, "dimensions_of_bonding": 3, "is_polar": false, "nearest_neighbours_Å": {"Ni–Sn": 2.83, "Rh–Sn": 2.83, "Y–Ni": 2.83}, "neighbours": {"Y": "4 Ni at 2.83 Å, 4 Rh at 2.83 Å and 6 Sn at 3.27 Å", "Ni": "4 Sn at 2.83 Å, 4 Y at 2.83 Å and 6 Rh at 3.27 Å", "Rh": "4 Sn at 2.83 Å, 4 Y at 2.83 Å and 6 Ni at 3.27 Å", "Sn": "4 Ni at 2.83 Å, 4 Rh at 2.83 Å and 6 Y at 3.27 Å"}, "lowest_mixture_of_other_formulas": [{"formula": "YRhSn", "space_group": "P-62m", "share_of_atoms": 0.4, "formation_energy_eV_per_atom": -0.951, "structure_is_from": "the Materials Project"}, {"formula": "Y4Rh7Sn6", "space_group": "Im-3m", "share_of_atoms": 0.283, "formation_energy_eV_per_atom": -0.865, "structure_is_by_analogy": true}, {"formula": "YNi5", "space_group": "P6/mmm", "share_of_atoms": 0.2, "formation_energy_eV_per_atom": -0.292, "structure_is_from": "the Materials Project"}, {"formula": "YNi5Sn", "space_group": "P6_3/mmc", "share_of_atoms": 0.117, "formation_energy_eV_per_atom": -0.329, "structure_is_by_analogy": true}], "energy_above_that_mixture_meV_per_atom": 131}, "structure": {"cell": {"a": 6.542}, "sites": [["Y", "4a", 0, 0, 0], ["Ni", "4c", 0.25, 0.25, 0.25], ["Rh", "4d", 0.75, 0.75, 0.75], ["Sn", "4b", 0.5, 0.5, 0.5]], "relaxed_in": "r²SCAN", "before_relaxation": {"source": "a calculated one from the Open Quantum Materials Database", "space_group": "F-43m", "cell": {"a": 6.588}, "sites": [["Y", "4a", 0, 0, 0], ["Ni", "4c", 0.25, 0.25, 0.25], ["Rh", "4d", 0.75, 0.75, 0.75], ["Sn", "4b", 0.5, 0.5, 0.5]]}}, "notes_on_the_results": {"notes": ["Only some starts reach its moments, and DFT often gives such a metal moments that the real one lacks, so this one's may not be real."]}, "run_times": {"relaxation_and_ground_state": ["The learned potential PET-OMat, first guess at the structure, which DFT may not use (4 atoms): 7 s on 4 vCPUs (Intel Xeon).", "r²SCAN single point, 8 runs: from 6 s (4 atoms, 8×8×8 k-mesh, light settings) to 26 s (8 atoms, 256 k-points, spin-polarised, light settings) on 4 vCPUs (Intel Xeon), summing to 96 s.", "r²SCAN single point (8 atoms, 1,728 k-points, spin-polarised): 74 s on 16 vCPUs (Intel Xeon).", "r²SCAN relaxation, 6 runs (4 atoms): from 13 s (8×8×8 k-mesh, spin-polarised, 4 steps) to 29 s (3,456 k-points, 4 steps) on 4 vCPUs (Intel Xeon), summing to 1.9 min.", "r²SCAN single point with band energies (8 atoms, 1,728 k-points, bands at 154 k-points, spin-polarised): 27 s on 16 vCPUs (AMD EPYC).", "r²SCAN single point with density of states (8 atoms, 196 k-points, 1,568-point k-mesh for the density of states, spin-polarised): 12 s on 16 vCPUs (AMD EPYC).", "r²SCAN+SOC single point with density of states (8 atoms, 196 k-points, 1,568-point k-mesh for the density of states): 51 s on 16 vCPUs (AMD EPYC).", "Together these used 58 vCPU-minutes."]}}